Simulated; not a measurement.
{"material": "amorphous Zr₀.₇Mg₀.₃O₁.₇ on monolayer WS₂", "family": "amorphous insulators on monolayer channels", "design": {"channel": "WS2", "host": "Zr", "guest": "Mg", "share": 0.3, "nitrogen": 0}, "what": "one cell of amorphous Zr₀.₇Mg₀.₃O₁.₇", "formula": "Mg12Zr28O68", "method": "Quenched from the melt with the learned potential PET-MAD, which also gave the vibrations, and relaxed with its cell in r²SCAN (our DFT code). The gap with vibrations is from one snapshot, so its difference from the gap at rest is noisy. A gap is at Γ. It passes over one filled level for every 20 anions, and up to as many empty ones that are spread over fewer than ten atoms. The optical permittivity is from r²SCAN in VASP.", "check_against_measurements": {"summary": "This method failed its check, against 20 barriers for holes by photoemission on MoS₂ and WS₂ of one or more layers. A change of insulator was 1.31 eV off (root mean square), where 0.5 was allowed and predicting no change gives 1.28. The values were 1.0 eV off, and the worst, one each of TiO₂ and ZnO, 2.5 eV. Three changes of channel on silica were 0.95 eV off, against 0.57. Six conduction edges by internal photoemission were from 0.4 eV too low to 1.4 eV too high. These figures are from before hydrogen was tethered to the anions in the melt. The channel's gap, which the barrier for electrons subtracts, is unchecked, as are the density, the permittivity and the bonds.", "properties": {}}, "caveats": ["By our own rule, a cell is partly crystallised if its cations' strongest Bragg peak is over half a perfect crystal's. Glassy ones have 0.15 to 0.4 of it, and some lie between.", "The hybrid's gaps of these glasses can miss those of real films by about 2 eV either way. Silica's is 9.9 eV against a measured 8.9 (Afanas'ev and Stesmans, 2000)."], "quench_ps": 13.8, "partly_crystallised": false, "density_g_cm3": 4.61, "optical_permittivity_zz": 3.971, "gap_ev": {"r2scan": 4.582, "hse06": 5.668, "dielectric_dependent_pbe0": 6.452, "dielectric_dependent_pbe0_with_vibrations": 5.858}, "cations": {"Mg": {"anions_around": 4.5, "median_bond_angstrom": 2.016}, "Zr": {"anions_around": 6.214, "median_bond_angstrom": 2.115}}, "largest_force_left_ev_angstrom": 0.054, "structure_from_learned_potential": {"lattice_angstrom": [[11.251, 0.0, 0.0], [0.0, 11.251, 0.0], [0.0, 0.0, 11.251]], "sites_fractional": [["O", 0.4711, 0.2113, 0.3285], ["O", 0.4387, 0.9655, 0.371], ["O", 0.2031, 0.4331, 0.8936], ["O", 0.6917, 0.1136, 0.7373], ["O", 0.8244, 0.2914, 0.6537], ["O", 0.1644, 0.7491, 0.1257], ["Zr", 0.2794, 0.9634, 0.297], ["Zr", 0.8359, 0.8306, 0.3315], ["Zr", 0.5188, 0.3161, 0.4641], ["O", 0.0905, 0.6591, 0.7837], ["Zr", 0.6692, 0.7283, 0.0946], ["O", 0.6663, 0.1649, 0.4545], ["O", 0.3374, 0.7621, 0.2903], ["Zr", 0.1414, 0.7039, 0.3054], ["Zr", 0.9572, 0.1751, 0.0494], ["O", 0.1166, 0.3441, 0.4632], ["Mg", 0.9383, 0.5568, 0.1874], ["Zr", 0.4433, 0.9885, 0.9959], ["O", 0.8877, 0.5187, 0.5704], ["O", 0.6368, 0.5615, 0.6164], ["Mg", 0.6773, 0.7522, 0.5751], ["Mg", 0.4455, 0.9031, 0.6797], ["Zr", 0.6959, 0.9312, 0.7831], ["O", 0.5151, 0.9821, 0.824], ["O", 0.5887, 0.3869, 0.0917], ["O", 0.2369, 0.3342, 0.2648], ["Zr", 0.3438, 0.7336, 0.1007], ["O", 0.3457, 0.3215, 0.0458], ["O", 0.5148, 0.0841, 0.1415], ["O", 0.5116, 0.7406, 0.5026], ["Mg", 0.3636, 0.2215, 0.191], ["O", 0.7973, 0.5932, 0.0993], ["O", 0.0469, 0.5191, 0.0524], ["O", 0.7161, 0.1689, 0.228], ["Zr", 0.7934, 0.1162, 0.5822], ["O", 0.1672, 0.9891, 0.6606], ["Mg", 0.1374, 0.911, 0.0521], ["O", 0.8037, 0.8339, 0.1542], ["O", 0.9132, 0.2228, 0.4588], ["Mg", 0.9751, 0.3505, 0.5766], ["O", 0.818, 0.3175, 0.051], ["O", 0.7875, 0.0968, 0.0013], ["O", 0.5785, 0.3127, 0.6381], ["Zr", 0.6607, 0.2046, 0.0598], ["Zr", 0.5229, 0.1826, 0.7639], ["Mg", 0.8419, 0.9309, 0.0159], ["Mg", 0.783, 0.5385, 0.4289], ["O", 0.9641, 0.2165, 0.2292], ["O", 0.2264, 0.1156, 0.228], ["O", 0.3258, 0.5108, 0.5896], ["Zr", 0.048, 0.9478, 0.5188], ["O", 0.5359, 0.1653, 0.9411], ["Zr", 0.0352, 0.6158, 0.604], ["Zr", 0.7215, 0.4266, 0.7003], ["O", 0.6686, 0.4014, 0.3805], ["O", 0.0746, 0.4492, 0.6935], ["O", 0.9525, 0.0545, 0.6367], ["O", 0.4425, 0.5674, 0.8097], ["O", 0.3025, 0.9295, 0.1191], ["O", 0.4221, 0.081, 0.6419], ["O", 0.1697, 0.0871, 0.4462], ["O", 0.9948, 0.0041, 0.074], ["Zr", 0.2078, 0.4408, 0.1045], ["Mg", 0.5639, 0.4751, 0.2505], ["O", 0.5867, 0.7838, 0.7234], ["O", 0.7317, 0.9294, 0.6068], ["O", 0.7633, 0.7091, 0.4326], ["O", 0.6578, 0.9026, 0.3294], ["O", 0.508, 0.8228, 0.1279], ["Zr", 0.1101, 0.2197, 0.3308], ["O", 0.8713, 0.9287, 0.8397], ["Mg", 0.2325, 0.7734, 0.8119], ["Zr", 0.4479, 0.6268, 0.6387], ["O", 0.632, 0.3855, 0.8576], ["O", 0.2114, 0.546, 0.2569], ["Zr", 0.4612, 0.4391, 0.9416], ["O", 0.1149, 0.2823, 0.0548], ["O", 0.1966, 0.2378, 0.7261], ["O", 0.1467, 0.6033, 0.4661], ["O", 0.5909, 0.6456, 0.2464], ["Zr", 0.0318, 0.0013, 0.7989], ["O", 0.3556, 0.5546, 0.0559], ["O", 0.1302, 0.8874, 0.8847], ["Zr", 0.8162, 0.2864, 0.3285], ["O", 0.4379, 0.4552, 0.3721], ["Zr", 0.7433, 0.4683, 0.9878], ["O", 0.6731, 0.8359, 0.9478], ["O", 0.1445, 0.8724, 0.3743], ["O", 0.0468, 0.1554, 0.886], ["O", 0.905, 0.9722, 0.4107], ["O", 0.9669, 0.7009, 0.288], ["Zr", 0.2619, 0.1429, 0.5974], ["Zr", 0.225, 0.2366, 0.9118], ["Zr", 0.0424, 0.5129, 0.8659], ["Mg", 0.5272, 0.7191, 0.8732], ["O", 0.0034, 0.7888, 0.5787], ["Mg", 0.2597, 0.4065, 0.7152], ["O", 0.3064, 0.0833, 0.9395], ["O", 0.8531, 0.49, 0.8412], ["O", 0.3942, 0.3153, 0.8155], ["O", 0.8848, 0.4481, 0.3093], ["O", 0.5995, 0.597, 0.9787], ["Zr", 0.2599, 0.451, 0.4206], ["Zr", 0.5867, 0.0711, 0.3153], ["O", 0.3419, 0.7655, 0.6799], ["Zr", 0.5156, 0.7845, 0.3355], ["O", 0.3406, 0.2893, 0.5171], ["O", 0.3756, 0.7997, 0.9335]]}, "structure_after_r2scan": {"lattice_angstrom": [[11.004, -0.112, 0.122], [-0.112, 11.193, 0.1], [0.122, 0.1, 11.508]], "sites_fractional": [["O", 0.468, 0.214, 0.3312], ["O", 0.437, 0.9637, 0.3698], ["O", 0.2097, 0.428, 0.889], ["O", 0.694, 0.1137, 0.737], ["O", 0.8251, 0.2911, 0.651], ["O", 0.1584, 0.7537, 0.134], ["Zr", 0.2761, 0.9604, 0.2977], ["Zr", 0.835, 0.8345, 0.3223], ["Zr", 0.5221, 0.3159, 0.4658], ["O", 0.0965, 0.6563, 0.7846], ["Zr", 0.6634, 0.7277, 0.0898], ["O", 0.6683, 0.1681, 0.4497], ["O", 0.3353, 0.7595, 0.2945], ["Zr", 0.1367, 0.6994, 0.31], ["Zr", 0.9572, 0.1748, 0.0559], ["O", 0.1209, 0.338, 0.4683], ["Mg", 0.9381, 0.5608, 0.1775], ["Zr", 0.4487, 0.9842, 0.9975], ["O", 0.8879, 0.5179, 0.5682], ["O", 0.6356, 0.5646, 0.6183], ["Mg", 0.6824, 0.7564, 0.5751], ["Mg", 0.4495, 0.9047, 0.6697], ["Zr", 0.6933, 0.9319, 0.7839], ["O", 0.5071, 0.9812, 0.8167], ["O", 0.5899, 0.3886, 0.0881], ["O", 0.2348, 0.3323, 0.2669], ["Zr", 0.3397, 0.7328, 0.1085], ["O", 0.3477, 0.32, 0.0471], ["O", 0.5114, 0.0906, 0.143], ["O", 0.5101, 0.7501, 0.5065], ["Mg", 0.3626, 0.2193, 0.1919], ["O", 0.7953, 0.5936, 0.0922], ["O", 0.0517, 0.5194, 0.0478], ["O", 0.7154, 0.1795, 0.2251], ["Zr", 0.793, 0.117, 0.5801], ["O", 0.1689, 0.9801, 0.6598], ["Mg", 0.1399, 0.9172, 0.0519], ["O", 0.801, 0.8309, 0.1484], ["O", 0.9169, 0.2223, 0.4557], ["Mg", 0.9789, 0.348, 0.5775], ["O", 0.8224, 0.3214, 0.0406], ["O", 0.7871, 0.0973, 0.0071], ["O", 0.5807, 0.3118, 0.6366], ["Zr", 0.659, 0.2076, 0.0584], ["Zr", 0.5226, 0.1788, 0.7644], ["Mg", 0.8417, 0.9331, 0.0145], ["Mg", 0.7961, 0.5451, 0.421], ["O", 0.964, 0.2184, 0.2307], ["O", 0.2191, 0.1127, 0.2322], ["O", 0.3256, 0.5119, 0.5874], ["Zr", 0.0452, 0.9407, 0.523], ["O", 0.5441, 0.1547, 0.9381], ["Zr", 0.0401, 0.612, 0.6099], ["Zr", 0.7252, 0.4298, 0.6968], ["O", 0.673, 0.4068, 0.3794], ["O", 0.076, 0.445, 0.695], ["O", 0.9545, 0.0565, 0.6348], ["O", 0.4359, 0.5668, 0.8087], ["O", 0.3047, 0.9299, 0.1241], ["O", 0.4269, 0.0829, 0.635], ["O", 0.1713, 0.0821, 0.4499], ["O", 0.9931, 0.0039, 0.0847], ["Zr", 0.2079, 0.4375, 0.1076], ["Mg", 0.5682, 0.4737, 0.2482], ["O", 0.5921, 0.7813, 0.7255], ["O", 0.7288, 0.935, 0.6069], ["O", 0.7548, 0.7141, 0.4259], ["O", 0.6589, 0.909, 0.3227], ["O", 0.5062, 0.8253, 0.132], ["Zr", 0.1054, 0.2146, 0.3381], ["O", 0.8703, 0.93, 0.841], ["Mg", 0.2316, 0.7779, 0.8178], ["Zr", 0.4487, 0.6281, 0.6404], ["O", 0.6313, 0.3903, 0.8542], ["O", 0.2095, 0.5457, 0.2561], ["Zr", 0.458, 0.4422, 0.9392], ["O", 0.1159, 0.2819, 0.0535], ["O", 0.1994, 0.2271, 0.7289], ["O", 0.1456, 0.6004, 0.4669], ["O", 0.5873, 0.6468, 0.243], ["Zr", 0.0345, 0.0054, 0.7964], ["O", 0.3524, 0.5557, 0.0551], ["O", 0.1245, 0.8903, 0.8881], ["Zr", 0.8169, 0.2885, 0.3295], ["O", 0.4411, 0.4554, 0.3723], ["Zr", 0.7445, 0.4712, 0.9804], ["O", 0.658, 0.847, 0.9501], ["O", 0.1405, 0.8659, 0.3804], ["O", 0.0466, 0.152, 0.8925], ["O", 0.9073, 0.9682, 0.4113], ["O", 0.959, 0.6968, 0.2878], ["Zr", 0.2625, 0.1399, 0.5961], ["Zr", 0.2279, 0.2332, 0.9137], ["Zr", 0.0482, 0.5079, 0.866], ["Mg", 0.5177, 0.7197, 0.8711], ["O", 0.9942, 0.782, 0.5873], ["Mg", 0.2632, 0.4003, 0.7126], ["O", 0.3067, 0.0791, 0.9463], ["O", 0.8564, 0.4946, 0.8349], ["O", 0.397, 0.3095, 0.819], ["O", 0.8932, 0.4498, 0.3039], ["O", 0.5968, 0.5998, 0.9729], ["Zr", 0.2616, 0.4507, 0.4195], ["Zr", 0.5846, 0.0767, 0.3131], ["O", 0.344, 0.7658, 0.6881], ["Zr", 0.5177, 0.784, 0.3386], ["O", 0.3428, 0.2918, 0.5216], ["O", 0.3711, 0.7993, 0.9418]]}, "run_times": ["r²SCAN and HSE06 on the channel in our DFT code, 2 runs (3 to 12 atoms): 22 to 28 s each on 16 vCPUs (AMD EPYC, Intel Xeon).", "melt, quench and vibrations of the glass with PET-MAD, 6 runs (108 atoms): 1,157 to 1,258 s each on 4 vCPUs (Intel Xeon).", "r²SCAN relaxation of the glass in our DFT code, 6 runs (108 atoms): 94 to 515 s each on 16 vCPUs (AMD EPYC, Intel Xeon).", "levels of the glass in our DFT code, once with HSE06 and twice with dielectric-dependent PBE0, 6 runs (108 atoms): 250 to 481 s each on 16 vCPUs (AMD EPYC).", "melt and quench of the film with PET-MAD, 16 runs (128 atoms): 1,158 to 2,817 s each on 4 vCPUs (AMD EPYC, Intel Xeon).", "relaxation of the sheet on the film with PET-MAD and D3, 16 runs (164 atoms): 491 to 962 s each on 4 vCPUs (AMD EPYC).", "r²SCAN+rVV10 relaxation of the stack in our DFT code, 16 runs (164 atoms): 63 to 122 s each on 16 vCPUs (AMD EPYC)."]}